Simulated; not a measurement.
{"formula": "KFe(HSO4)(SO4)·2H2O", "space_group": "P1", "property": "refractive index and optical absorption", "method": {"name": "r²SCAN+U by independent particles, moved to HSE06's gap, without excitons, local fields, phonons or spin–orbit coupling", "program": "dft", "known_error": "We have no test on magnets, and in our tests on 54 other crystals with direct gaps over 1.2 eV, it missed the refractive index measured below the gap by 3% on average."}, "notes": ["In a magnet one shift for all transitions is crude, and those within an ion's own shell, which colour many such crystals, are missing.", "The onsets share the error of HSE06's gap. In our tests on 44 magnetic insulators of 3d metals, HSE06 missed the measured gap, mostly an edge of absorption, by 0.7 eV on average, and was usually too wide.", "Coordinates of k are in the reciprocal axes of the conventional cell.", "The remaining notes are on the crystal's structure and ground state.", "In our tests on oxides, the gap in r²SCAN with a U missed measured ones by 0.5 eV on average, and was about as often too wide as too narrow.", "r²SCAN+U can choose the wrong magnetic order, or give one to a crystal that really has none."], "caution": "The crystal's structure or ground state is in some doubt; see the notes after the results.", "structure": {"cell": {"a": 4.579, "b": 5.851, "c": 8.225, "alpha": 103.21, "beta": 99.07, "gamma": 96.22}, "sites": [["K", "1a", 0.0173, 0.0017, -0.0016], ["Fe", "1a", 0.9982, 0.0003, 0.5082], ["H", "1a", 0.0602, 0.654, 0.6771], ["H", "1a", 0.3814, 0.7184, 0.6406], ["H", "1a", 0.4909, 0.5264, 0.0174], ["H", "1a", 0.6068, 0.2682, 0.3861], ["H", "1a", 0.9131, 0.3367, 0.3345], ["S", "1a", 0.3794, 0.6762, 0.2626], ["S", "1a", 0.606, 0.316, 0.7503], ["O", "1a", 0.1957, 0.7786, 0.6534], ["O", "1a", 0.2033, 0.8713, 0.2956], ["O", "1a", 0.2065, 0.4419, 0.2319], ["O", "1a", 0.3531, 0.2811, 0.605], ["O", "1a", 0.4857, 0.6957, 0.0956], ["O", "1a", 0.4938, 0.2988, 0.9083], ["O", "1a", 0.6431, 0.7095, 0.3977], ["O", "1a", 0.7792, 0.5521, 0.7764], ["O", "1a", 0.791, 0.1241, 0.7137], ["O", "1a", 0.784, 0.207, 0.3554]], "relaxed_in": "r²SCAN+U (U = 2.5 eV on Fe)", "starting_structure": "a calculated one from the Materials Project"}, "values": {"refractive_index_at_long_wavelengths": 1.57, "electronic_permittivity": 2.46, "refractive_index_at_589_nm": 1.58, "refractive_index_at_589_nm_by_polarisation": {"at 40° from c": 1.57, "at 30° from a": 1.59, "at 32° from b": 1.59}, "birefringence_at_long_wavelengths": 0.025, "birefringence_at_589_nm": 0.026, "abbe_number": 72, "onset_of_direct_absorption_at_1_per_μm_eV": 6.27, "onset_above_band_gap_eV": 2.01, "onset_of_direct_absorption_at_10_per_μm_eV": 7.29, "direct_absorption_at_589_nm_per_μm": 0, "efficiency_of_an_ideal_solar_cell_0.5_μm_thick_by_direct_absorption_percent": 0.0}, "ground_state": {"method": "r²SCAN+U", "program": "dft", "energy_above_hull_meV_per_atom": 2, "magnetic_order": "ferromagnetic", "kind_of_order_is_decided_in_this_method": false}, "notes_on_the_results": {"notes": ["Every transition is moved up by 0.73 eV, which makes the least direct gap 4.29 eV, as in HSE06. The band gap in HSE06 is 4.26 eV, and without phonons nothing is absorbed between the two.", "The transition across r²SCAN+U's least direct gap, at the zone-boundary point k = (0.5, 0, −0.5), is forbidden or nearly so: its Kane energy 2|p|²/m is under 0.01 eV. No transition at that point up to 3.0 eV higher has a mean Kane energy of 1 eV.", "Direct absorption that is under 1 per μm, but can still matter in a thick piece, begins at the least direct gap of 4.29 eV.", "Some polarisation reaches 1 per μm at 6.26 eV, and each has done so by 6.82 eV. But they don't all reach it at once until 7.38 eV.", "Up to 11 eV, the mean ε₂, smoothed by 0.1 eV, has a peak of 0.37 at 7.3 eV.", "The remaining notes are on the crystal's structure and ground state.", "The magnetic order is undecided, since the lowest states are too close to rank with confidence.", "The gap depends on the order: in r²SCAN+U and on the same k-points, another state, with opposed spins and no net moment, has a gap that is 0.07 eV wider."]}, "run_times": {"this_property": ["HSE06 single point with band energies (19 atoms, 24 k-points, bands at 5 k-points, spin-polarised): 78 s on 16 vCPUs (Intel Xeon).", "r²SCAN+U single point with independent-particle optics (19 atoms, 192 k-points, 108 bands, k·p interpolation between the k-points, spin-polarised): 2.4 min on 16 vCPUs (Intel Xeon).", "r²SCAN+U single point with independent-particle optics (19 atoms, 192 k-points, 1 k-point for the optics, 36 empty bands, spin-polarised): 2.6 min on 16 vCPUs (Intel Xeon).", "Together these used 1.7 vCPU-hours."]}}